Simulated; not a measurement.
{"material": "amorphous SiO₂/largely crystalline HfO₂ with an oxide layer of 50% Ga and 50% Y", "family": "dipole layers between amorphous silica and largely crystalline hafnia", "design": {"dopant": "Ga", "codopant": "Y", "share": 50}, "added_cations_1e14_per_cm2": {"Ga": 3.63, "Y": 3.63}, "method": "Learned potentials made this structure. NEP89 quenched the two films, and PET-MAD relaxed them, and then, with every mass set to 25 u, melted the middle of the stack at 5000 K, held it at 3200 K for 4.5 ps, cooled it to 1400 K in 9 ps and then to 100 K, and relaxed it. r²SCAN at 500 eV (PAW, Γ point, dipole correction) then relaxed it for up to 12 steps, towards 0.12 eV/Å. Atoms tagged 0 stayed where the potentials put them, and those tagged 2 moved as one body. The undoped stacks' and crystalline oxides' values were calculated beforehand in the DFT code, with the same PAW files. A threshold shift is the vacuum step of a blank, which is the same stack with a layer of HfO₂, less this stack's.", "check_against_measurements": "This method missed its check: for six elements, differences between mean shifts were 0.32 V off, where 0.25 was allowed and predicting no change gives 0.44. That supports a large change's direction, and not its size. The other quantities are unchecked. No measured shift was compared for Ga. Measured with Y alone, in other stacks: −0.14 V for 0.1 nm of its oxide, and −0.22 V for 0.7 nm (Zheng et al., IEEE Transactions on Electron Devices, 2022).", "limits": "There is no silicon channel, gate metal or fixed charge, and the layer was put at the interface by hand. The potentials have no explicit long-range electrostatics. PET-MAD's energies favour large dipoles more than r²SCAN's do, so it probably exaggerates differences between layers. The slab's free faces can set its gap. The melt's height is fixed by an assumed volume for each oxide, which the added thickness mostly repeats.", "note": "This is one small glass. Its step scatters from glass to glass by 0.6 to 1.2 V, depending on the layer, so only the mean of many is a prediction. A state's shares are as the DFT code divides it among the atoms, and another division would give other shares.", "zero_of_the_shifts": "The blank only adds HfO₂ to HfO₂, which should shift nothing, yet its vacuum step lies 0.26 ± 0.05 V from that of the stack with no layer, for an unknown cause. So the zero of these shifts is unsure by about that much, and those from the blank were mostly more negative than the measured ones. This layer's mean shift is negative from the blank and positive from the stack with no layer, so the calculation doesn't show which way it moves a threshold.", "threshold_shift_of_all_cells_V": {"mean": -0.249, "standard_error": 0.071, "cells": 126, "mean_from_the_stack_with_no_layer": 0.009}, "r2SCAN": {"vacuum_step_hafnia_less_silica_eV": -2.092, "slab_gap_eV": 4.17, "highest_filled_state_shares": {"O": 0.95, "Si": 0.0, "Hf": 0.04, "Y": 0.0, "Ga": 0.0}, "lowest_empty_state_shares": {"O": 0.57, "Si": 0.04, "Hf": 0.12, "Y": 0.05, "Ga": 0.21}, "threshold_shift_V": 0.164, "largest_force_left_eV_per_angstrom": 0.086, "dopants": {"Ga": {"effective_coordination_number": 3.69, "oxygen_bond_angstrom": 1.847, "share_of_its_oxygens_on_Si": 0.5, "share_of_its_oxygens_on_Hf": 0.43}, "Y": {"effective_coordination_number": 5.35, "oxygen_bond_angstrom": 2.292, "share_of_its_oxygens_on_Si": 0.37, "share_of_its_oxygens_on_Hf": 0.63}}, "Si_O_Si_bridges": 41, "oxygens_on_one_Si": 14, "O_O_bonds": 0}, "structure_from_the_learned_potentials": {"cell_angstrom": [10.5, 10.5, 29.0], "elements": "O O O O Si O O Si Si Si O O Si O O O O Si Si O O O O O Si Si O Si O O O O O Si Si Si O Si Si Si Si O O O O O O Si O O O O O O O O O O Si Si Si O O Si O O Si O O O Si O O O O O Hf O O Hf O O O O Hf O O O O O O O Hf O Hf O Hf O O Hf O O Hf Hf Hf Hf O Hf Hf O O Hf O O Hf O O O O O O Hf Hf O Hf O O O O O Hf Hf Hf O O Hf O Hf O O Hf O O O Y O Ga Y O O O Ga O O Ga O O Y O O Y O O Ga", "tags": "10110100000110001001000101100101011111111000110110010101111011101001000121111222212212211111221112221112111221121212212121112112121222221221122211111111111111111111", "positions_angstrom": [[2.953, 6.002, 10.027], [8.428, 9.501, 7.411], [1.294, 2.592, 9.558], [1.6, 8.896, 12.986], [6.46, 1.243, 5.935], [0.438, 6.195, 10.67], [7.334, 5.438, 5.652], [0.918, 10.482, 6.449], [5.293, 10.36, 8.18], [8.407, 6.592, 6.11], [3.147, 2.494, 6.018], [5.755, 6.158, 14.647], [8.847, 9.022, 10.469], [2.041, 4.934, 5.988], [6.105, 4.55, 7.902], [6.341, 0.931, 7.527], [5.5, 0.062, 9.754], [0.314, 2.493, 8.262], [7.405, 8.448, 8.107], [1.098, 0.118, 10.123], [0.814, 1.424, 7.172], [8.409, 8.034, 5.28], [5.873, 8.886, 7.718], [4.931, 4.74, 10.431], [0.693, 5.272, 6.856], [5.286, 0.195, 13.105], [5.384, 1.278, 11.894], [3.574, 0.929, 6.063], [9.287, 2.164, 8.655], [4.97, 2.543, 9.418], [3.861, 0.274, 7.539], [4.253, 9.411, 12.822], [2.281, 0.068, 5.551], [0.948, 9.293, 9.245], [3.662, 5.319, 11.27], [0.005, 8.547, 13.181], [3.271, 7.237, 14.328], [1.552, 6.637, 9.583], [8.766, 1.635, 10.12], [9.881, 3.584, 14.412], [3.059, 8.827, 13.745], [7.872, 6.982, 7.602], [10.147, 10.115, 5.5], [5.003, 0.852, 5.265], [6.705, 10.093, 13.651], [2.035, 8.194, 9.648], [0.218, 3.897, 7.521], [5.812, 1.555, 10.362], [1.967, 1.694, 12.099], [9.927, 5.966, 6.085], [1.153, 6.205, 8.084], [9.403, 8.827, 12.01], [7.592, 0.254, 5.274], [3.055, 9.497, 15.21], [3.555, 4.084, 8.029], [8.519, 0.059, 10.213], [4.468, 6.102, 12.423], [7.697, 6.018, 17.625], [1.022, 1.593, 10.84], [6.264, 4.364, 6.27], [4.31, 5.966, 14.016], [9.945, 1.909, 11.2], [10.056, 8.545, 9.544], [4.898, 4.13, 8.942], [7.3, 2.225, 10.415], [6.743, 2.852, 5.82], [3.355, 4.049, 6.403], [2.466, 4.577, 12.153], [0.94, 9.397, 7.653], [4.732, 4.597, 5.715], [8.635, 9.6, 5.802], [7.555, 8.328, 9.757], [4.518, 9.629, 21.92], [0.898, 1.768, 18.398], [8.681, 2.535, 14.671], [3.273, 4.519, 20.152], [2.341, 2.818, 19.441], [7.286, 0.882, 23.679], [1.989, 9.627, 21.714], [0.746, 2.629, 23.302], [7.286, 7.885, 23.691], [4.538, 6.102, 17.273], [7.286, 4.378, 23.686], [4.843, 4.383, 23.728], [7.64, 9.629, 15.36], [4.843, 7.877, 23.731], [4.522, 2.631, 21.915], [6.05, 3.693, 16.322], [8.149, 7.568, 15.375], [7.504, 2.486, 18.551], [2.292, 6.693, 18.568], [4.358, 2.687, 18.467], [5.991, 2.63, 23.308], [9.765, 9.628, 21.922], [7.674, 2.624, 16.431], [3.25, 2.19, 16.011], [9.559, 2.734, 19.26], [4.844, 0.882, 23.731], [7.238, 6.138, 21.73], [5.99, 9.629, 23.311], [3.656, 4.629, 14.714], [5.832, 7.361, 19.534], [4.093, 3.846, 16.715], [0.741, 6.13, 23.304], [5.971, 2.687, 19.744], [5.491, 9.447, 19.712], [2.835, 0.873, 20.066], [3.403, 7.879, 22.199], [5.986, 6.13, 23.311], [8.621, 4.452, 20.094], [4.124, 9.583, 18.204], [8.65, 7.881, 22.213], [9.152, 0.847, 20.035], [7.236, 9.631, 21.726], [7.391, 6.033, 19.551], [4.52, 6.131, 21.912], [10.099, 4.383, 23.733], [0.576, 7.379, 16.188], [2.04, 7.883, 23.677], [5.586, 0.847, 20.222], [9.766, 6.133, 21.918], [4.154, 6.193, 19.358], [9.051, 9.511, 19.162], [0.821, 2.912, 14.984], [3.406, 4.381, 22.196], [0.61, 3.996, 19.744], [5.78, 4.767, 19.64], [1.993, 2.632, 21.714], [0.449, 8.65, 19.509], [2.04, 4.376, 23.671], [6.44, 6.824, 16.34], [3.408, 0.88, 22.197], [8.654, 4.382, 22.211], [10.1, 0.881, 23.731], [9.769, 2.633, 21.919], [0.745, 9.627, 23.303], [8.705, 7.61, 20.05], [8.657, 0.881, 22.208], [2.039, 0.877, 23.667], [1.695, 9.582, 17.36], [2.23, 9.577, 19.359], [1.99, 6.136, 21.718], [10.097, 7.878, 23.735], [7.242, 2.635, 21.724], [2.742, 7.641, 16.647], [9.971, 9.37, 14.525], [0.23, 9.217, 16.318], [4.488, 0.362, 16.325], [9.181, 9.747, 17.102], [9.495, 4.864, 15.34], [4.545, 1.112, 14.204], [9.723, 6.61, 15.184], [0.008, 6.899, 13.447], [6.85, 0.822, 16.21], [0.926, 2.866, 16.839], [7.144, 9.53, 18.74], [5.99, 8.769, 16.132], [2.826, 2.631, 13.795], [10.216, 4.063, 12.919], [9.575, 3.062, 17.272], [0.592, 6.24, 19.806], [2.195, 4.004, 17.579], [3.519, 8.115, 20.169], [0.688, 5.378, 12.23]]}, "structure_after_r2SCAN": {"cell_angstrom": [10.5, 10.5, 29.0], "elements": "O O O O Si O O Si Si Si O O Si O O O O Si Si O O O O O Si Si O Si O O O O O Si Si Si O Si Si Si Si O O O O O O Si O O O O O O O O O O Si Si Si O O Si O O Si O O O Si O O O O O Hf O O Hf O O O O Hf O O O O O O O Hf O Hf O Hf O O Hf O O Hf Hf Hf Hf O Hf Hf O O Hf O O Hf O O O O O O Hf Hf O Hf O O O O O Hf Hf Hf O O Hf O Hf O O Hf O O O Y O Ga Y O O O Ga O O Ga O O Y O O Y O O Ga", "tags": "10110100000110001001000101100101011111111000110110010101111011101001000121111222212212211111221112221112111221121212212121112112121222221221122211111111111111111111", "positions_angstrom": [[2.924, 6.02, 9.978], [8.428, 9.501, 7.411], [1.261, 2.626, 9.577], [1.355, 9.268, 12.932], [6.46, 1.243, 5.935], [0.405, 6.312, 10.662], [7.334, 5.438, 5.652], [0.918, 10.482, 6.449], [5.293, 10.36, 8.18], [8.407, 6.592, 6.11], [3.147, 2.494, 6.018], [5.427, 6.659, 14.63], [8.774, 9.105, 10.445], [2.041, 4.934, 5.988], [6.105, 4.55, 7.902], [6.341, 0.931, 7.527], [5.495, 0.087, 9.758], [0.314, 2.493, 8.262], [7.405, 8.448, 8.107], [1.119, 0.169, 10.135], [0.814, 1.424, 7.172], [8.409, 8.034, 5.28], [5.873, 8.886, 7.718], [4.854, 4.698, 10.463], [0.693, 5.272, 6.856], [5.017, 0.478, 13.066], [5.244, 1.472, 11.826], [3.574, 0.929, 6.063], [9.287, 2.164, 8.655], [4.978, 2.544, 9.326], [3.861, 0.274, 7.539], [4.034, 9.669, 12.761], [2.281, 0.068, 5.551], [0.941, 9.345, 9.256], [3.59, 5.36, 11.246], [-0.206, 8.854, 13.195], [2.918, 7.505, 14.132], [1.535, 6.686, 9.561], [8.721, 1.673, 10.102], [9.618, 3.937, 14.442], [2.813, 9.121, 13.661], [7.872, 6.982, 7.602], [10.147, 10.115, 5.5], [5.003, 0.852, 5.265], [6.41, 10.433, 13.721], [2.022, 8.235, 9.649], [0.218, 3.897, 7.521], [5.789, 1.601, 10.322], [1.859, 1.808, 12.152], [9.927, 5.966, 6.085], [1.153, 6.205, 8.084], [9.192, 9.032, 12.024], [7.592, 0.254, 5.274], [2.857, 9.728, 15.16], [3.555, 4.084, 8.029], [8.418, 0.111, 10.099], [4.337, 6.241, 12.367], [7.376, 6.636, 17.698], [0.975, 1.636, 10.856], [6.264, 4.364, 6.27], [4.045, 6.296, 13.943], [9.887, 1.9, 11.208], [10.045, 8.631, 9.607], [4.898, 4.13, 8.942], [7.27, 2.282, 10.424], [6.743, 2.852, 5.82], [3.355, 4.049, 6.403], [2.352, 4.688, 12.15], [0.94, 9.397, 7.653], [4.732, 4.597, 5.715], [8.635, 9.6, 5.802], [7.534, 8.325, 9.75], [4.102, 10.401, 21.948], [0.575, 2.318, 18.486], [8.36, 2.963, 14.708], [2.848, 5.275, 20.185], [1.987, 3.538, 19.452], [6.871, 1.655, 23.708], [1.573, 10.4, 21.742], [0.331, 3.402, 23.33], [6.87, 8.657, 23.719], [4.188, 6.678, 17.287], [6.87, 5.15, 23.714], [4.427, 5.156, 23.756], [7.371, 10.07, 15.41], [4.427, 8.65, 23.759], [4.106, 3.404, 21.943], [5.786, 4.338, 16.335], [7.829, 7.994, 15.351], [7.11, 3.198, 18.578], [1.939, 7.288, 18.567], [3.992, 3.476, 18.589], [5.576, 3.402, 23.336], [9.349, 10.401, 21.951], [7.313, 3.125, 16.443], [3.146, 2.602, 16.043], [9.141, 3.457, 19.301], [4.429, 1.654, 23.759], [6.822, 6.91, 21.758], [5.574, 10.401, 23.34], [3.378, 5.009, 14.707], [5.455, 8.123, 19.527], [3.796, 4.318, 16.702], [0.325, 6.902, 23.332], [5.612, 3.448, 19.808], [5.186, 10.24, 19.784], [2.495, 1.628, 20.122], [2.988, 8.652, 22.227], [5.57, 6.903, 23.34], [8.226, 5.19, 20.133], [3.836, 10.477, 18.311], [8.235, 8.654, 22.241], [8.769, 1.591, 20.075], [6.82, 10.403, 21.754], [7.011, 6.801, 19.598], [4.104, 6.904, 21.94], [9.683, 5.156, 23.761], [0.15, 7.791, 16.293], [1.624, 8.655, 23.706], [5.245, 1.627, 20.347], [9.351, 6.905, 21.946], [3.796, 6.91, 19.384], [8.731, 10.252, 19.176], [0.518, 3.216, 15.062], [2.99, 5.153, 22.224], [0.222, 4.717, 19.651], [5.407, 5.533, 19.756], [1.577, 3.404, 21.742], [0.122, 9.401, 19.46], [1.624, 5.149, 23.699], [6.103, 7.276, 16.344], [2.992, 1.652, 22.225], [8.238, 5.154, 22.239], [9.684, 1.653, 23.759], [9.353, 3.406, 21.947], [0.329, 10.4, 23.332], [8.328, 8.39, 20.075], [8.241, 1.653, 22.236], [1.624, 1.65, 23.696], [1.458, 10.038, 17.263], [1.91, 10.359, 19.282], [1.574, 6.908, 21.746], [9.682, 8.65, 23.763], [6.826, 3.408, 21.753], [2.32, 7.95, 16.552], [9.755, 9.72, 14.516], [-0.078, 9.659, 16.334], [4.242, 0.687, 16.232], [8.89, 10.299, 17.089], [9.271, 5.261, 15.318], [4.21, 1.42, 14.097], [9.393, 7.02, 15.168], [-0.162, 7.219, 13.504], [6.534, 1.315, 16.198], [0.53, 3.345, 16.898], [6.82, 10.339, 18.788], [5.741, 9.235, 16.236], [2.538, 2.932, 13.812], [10.058, 4.314, 12.941], [9.199, 3.549, 17.302], [0.235, 6.979, 19.813], [1.845, 4.517, 17.472], [3.086, 8.853, 20.164], [0.582, 5.579, 12.248]]}, "run_times": ["melt and quench of 2 cells with the learned potential PET-MAD, 64 runs (164 atoms): 1,965 to 5,488 s each on 4 vCPUs (AMD EPYC, Intel Xeon).", "r²SCAN relaxation, 127 runs (164 atoms): 103 to 983 s each on 16 vCPUs (AMD EPYC, Intel Xeon).", "HSE06 single point, 4 runs (164 atoms): 441 to 606 s each on 16 vCPUs (AMD EPYC)."]}